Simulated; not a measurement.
{"film": "amorphous In–Ga–Zn oxide (In:Ga:Zn = 3:2:1)", "defect": "one H in an oxygen vacancy", "method": "Plane-wave PAW DFT in VASP 6.6.1, with the potentials In_d, Ga_d_GW, Zn, O and H, at 450 eV, in a periodic amorphous cell of about 72 metal atoms, made self-consistent at the one k-point (¼, ¼, ¼). Each run begins with a rough one in PBEsol, which in a charged cell gives a BRMIX warning, as it starts from neutral atoms. Every run is a single point at a structure that r²SCAN relaxed in our DFT code, in a cell that a learned potential had quenched. A defect's structure is a minimum from a search about one site. It needn't be the lowest there, nor its charge the stable one. The cell has one defect for about 100 O, and a uniform background cancels any charge. Its O are matched to the perfect film's by the least movement, which also names any vacant site, and a distance from the defect is from the nearest of that site and its H. r²SCAN and LAK are meta-GGAs, and HSE06 is a screened hybrid. A quadrupole coupling, as NMR sees it, is C_Q = eQV_zz/h, where V_zz is the largest principal value in size of the electric field gradient at the nucleus, with the atoms at rest and no spin. η is that tensor's asymmetry, from 0 to 1, and near 1 the sign of C_Q means little. Q is 2.85783 for ²H, −25.58 for ¹⁷O, 772 for ¹¹⁵In, 107 for ⁷¹Ga and 122 for ⁶⁷Zn, in mb (Pyykkö, Mol. Phys. 116, 1328, 2018), the last good to 8%. The cores are frozen, so their polarisation is left out. The atoms described are any H, any hydroxyl's O, the nearest metal to any H on metal and, where electrons are trapped, the nearby metal or pair of metals whose spheres gain most s electrons in r²SCAN. Beside an H, those must also match the metals that hold the electrons in our DFT code. If that leaves no O or no metal, the most changed one is added, which is that within 4 Å whose 1s level the defect moves most, up or down. In, Ga and Zn count as bonded to O within 2.65, 2.35 and 2.5 Å, and to H within 2.45, 2.2 and 2.25, and H to O within 1.3.", "film's_making": "The film is modelled by 8 cubic, periodic and stoichiometric cells of 174 atoms, with no surface and no hydrogen of their own. A learned potential cooled each from a melt, at 10 K/ps from 1,900 to 700 K, at no pressure. r²SCAN relaxed the cells to zero pressure, though a cube keeps a shear stress of about 1 GPa, and aged them: it put a vacancy (neutral, and +2) or a proton at each O, or a hydride beside each metal atom, relaxed, undid that and relaxed again, and kept any form that was over 0.04 eV lower with no O–O or metal–metal bond. A wider search can still find lower ones. A sputtered or ALD film isn't made so, and its structure may differ.", "known_errors": "Against PySCF's r²SCAN with all electrons in 11 small molecules, the gradients at In, Ga and Zn were on average 10 to 12% too small with the usual potentials, and 2 to 4% with semicore ones, which free the next s and p shells. With either they were about 4% too small at O, and 3% too large at H. In four cells of amorphous InGaZnO₄, semicore potentials raised In's by 10%, Ga's by 9% and Zn's by 4%. No value here is corrected for that. In five defects' cells with the usual potentials, a cutoff of 600 eV or four k-points moved an element's in r²SCAN by under 1% on average. No larger cell was tried, and no second code has repeated a film.", "lab_check": "Against seven measured couplings of Zn, Ga and O in crystalline oxides and hydroxides, r²SCAN's median miss was 20%, which misses our bar of 15%, LAK's 20% and HSE06's 18%. r²SCAN's were 20 to 26% too small at three Ga, 43% at the one Zn, and up to 17% too large at three O. With semicore potentials, which we tried afterwards, its median miss was 18%. We found none at In or H, or in a film.", "series": "Quadrupole couplings: single H atoms in oxygen vacancies in amorphous In–Ga–Zn oxide (In:Ga:Zn = 3:2:1)", "cell": {"name": "cell 7, site 111", "atoms_with_no_defect": "In36 Ga24 Zn12 O102", "side_Å": 13.07, "film's_density_g/cm³": 6.15}, "charge": "−1", "hydrogen_is": "H on metal", "metals_about_the_vacant_site_in_the_perfect_film": "In2Ga", "atoms_within_4_Å_of_the_defect_or_described_below,_by_their_numbers_in_this_cell,_xyz_in_Å": "the vacant site: 0.14 -0.29 -0.12; H 173: 0.00 0.00 0.00; Ga 38: 0.18 1.50 -0.59; In 22: 0.38 0.06 2.15; O 141: 0.89 -2.40 -0.29; In 19: 0.27 -1.53 -2.06; O 155: -0.17 0.59 -2.44; O 162: 1.12 1.91 1.18; O 116: -2.18 -1.78 0.33; O 140: 2.44 -0.21 1.61; O 157: -1.72 0.58 2.26; O 90: -1.29 2.64 -0.18; O 100: 0.57 -2.06 2.40; O 91: 1.34 2.62 -1.49; In 0: 2.59 -2.20 1.08; O 113: -1.71 -1.70 -2.65; In 13: -1.08 -3.15 1.52; Ga 44: -2.82 -2.25 -1.33; Ga 39: 3.18 1.50 1.32; In 33: -2.69 2.43 1.42; In 8: -3.39 -0.77 1.79; O 152: 1.79 -1.61 -3.47; In 28: 3.83 -2.09 -1.58", "about_this_form": ["In r²SCAN this form's highest filled level lies over the conduction edge or within 0.3 eV of it, so in a larger cell the band may take its electrons.", "Its H is bonded as at charge +1, and metals nearby trap the two further electrons. Except in Ga-rich films with no In, such forms nearly always lie over their site's form at +1 in HSE06, even with the Fermi level at the conduction edge."], "nuclei": [{"nucleus": "²H of atom 173", "is": "an H on metal", "neighbours_(and_how_many_O_each_metal_has)": "Ga at 1.62 Å (4 O), In at 2.19 Å (5 O); nearest O at 2.51 and 2.52 Å", "C_Q_MHz": {"r²SCAN": 0.054, "LAK": 0.056, "HSE06": 0.055}, "η": {"r²SCAN": 0.57, "LAK": 0.58, "HSE06": 0.57}}, {"nucleus": "¹⁷O of atom 141", "is": "the most changed O within 4 Å", "neighbours_(and_how_many_O_each_metal_has)": "Ga at 1.89 Å (5 O), In at 2.06 Å (5 O), In at 2.20 Å (5 O)", "from_the_defect_Å": 2.24, "in_the_perfect_film": "Ga at 1.92 Å (5 O), In at 2.07 Å (5 O), In at 2.23 Å (6 O), In at 2.43 Å (6 O)", "moved_from_there_Å": 1.27, "in_the_perfect_film_in_r²SCAN": {"C_Q_MHz": -3.05, "η": 0.67}, "C_Q_MHz": {"r²SCAN": -3.69, "LAK": -3.53, "HSE06": -3.99}, "η": {"r²SCAN": 0.81, "LAK": 0.8, "HSE06": 0.86}}, {"nucleus": "⁷¹Ga of atom 38", "is": "the nearest metal to an H on metal", "neighbours": "O at 1.85, 1.91, 2.04 and 2.09 Å; H at 1.62 Å; nearest metal In at 3.07 Å", "from_the_defect_Å": 1.62, "in_the_perfect_film": "O at 1.85, 1.85, 1.94, 2.07 and 2.07 Å; nearest metal In at 3.05 Å", "moved_from_there_Å": 0.12, "in_the_perfect_film_in_r²SCAN": {"C_Q_MHz": -26.9, "η": 0.28}, "C_Q_MHz": {"r²SCAN": -27.7, "LAK": -27.9, "HSE06": -28.4}, "η": {"r²SCAN": 0.25, "LAK": 0.25, "HSE06": 0.26}}, {"nucleus": "¹¹⁵In of atom 28", "is": "a metal with a share of the trapped electrons", "neighbours": "O at 2.09, 2.13 and 2.20 Å; nearest metal In at 2.93 Å", "from_the_defect_Å": 4.35, "in_the_perfect_film": "O at 2.02, 2.06, 2.07, 2.20 and 2.38 Å; nearest metal Zn at 3.04 Å", "moved_from_there_Å": 0.37, "s_electrons_gained_in_r²SCAN": 0.19, "in_the_perfect_film_in_r²SCAN": {"C_Q_MHz": 214, "η": 0.71}, "C_Q_MHz": {"r²SCAN": -347, "LAK": -364, "HSE06": -372}, "η": {"r²SCAN": 0.49, "LAK": 0.47, "HSE06": 0.48}}, {"nucleus": "¹¹⁵In of atom 0", "is": "a metal with a share of the trapped electrons", "neighbours": "O at 2.06, 2.20, 2.25, 2.26 and 2.42 Å; nearest metal In at 2.93 Å", "from_the_defect_Å": 3.33, "in_the_perfect_film": "O at 2.06, 2.20, 2.22, 2.23, 2.24 and 2.29 Å; nearest metal Ga at 3.12 Å", "moved_from_there_Å": 0.57, "s_electrons_gained_in_r²SCAN": 0.05, "in_the_perfect_film_in_r²SCAN": {"C_Q_MHz": -173, "η": 0.08}, "C_Q_MHz": {"r²SCAN": -176, "LAK": -171, "HSE06": -185}, "η": {"r²SCAN": 0.75, "LAK": 0.69, "HSE06": 0.7}}], "other_atoms_within_4_Å": {"columns": "the atom (and its neighbours), its distance from the defect in Å, C_Q in MHz in the perfect film in r²SCAN, the same here in r²SCAN, LAK and HSE06, and η here in r²SCAN", "rows": ["In 22 (5 O and 1 H, was 6 O) 2.19 -70 169 169 177 0.73", "In 19 (5 O, was 6 O) 2.30 229 289 287 304 0.34", "O 155 (In3Ga) 2.50 2.70 3.32 3.07 3.50 0.06", "O 162 (In2Ga2) 2.51 -2.23 -1.78 -1.65 -1.88 0.26", "O 116 (In2Ga) 2.79 5.34 4.69 4.30 4.94 0.21", "O 140 (In2Ga) 2.89 5.16 4.95 4.51 5.23 0.70", "O 157 (In3Zn) 2.90 2.89 -3.42 -3.25 -3.58 0.85", "O 90 (In2GaZn) 2.95 3.22 3.10 2.86 3.25 0.45", "O 100 (In4) 3.11 1.14 2.32 2.20 2.45 0.80", "O 91 (In2Ga) 3.30 -3.79 -3.87 -3.67 -4.04 0.82", "O 113 (In2Ga) 3.43 5.21 4.81 4.44 5.05 0.20", "In 13 (5 O) 3.51 246 195 191 204 0.54", "Ga 44 (4 O) 3.75 -9.0 8.1 8.0 8.3 0.83", "Ga 39 (5 O) 3.75 11.8 15.8 15.9 16.3 0.91", "In 33 (5 O) 3.90 212 217 215 230 0.74", "In 8 (6 O) 3.91 -60 -84 -82 -90 0.97", "O 152 (In2Zn, was In3Zn) 3.96 3.76 4.77 4.47 5.01 0.30"]}, "run_times": ["r²SCAN ground state, with core levels and field gradients, in VASP, 2 runs (174 atoms): 721 to 1,096 s each on 16 vCPUs (AMD EPYC, Intel Xeon).", "LAK ground state, with core levels and field gradients, in VASP (174 atoms): 936 s on 16 vCPUs (Intel Xeon).", "HSE06 ground state, with core levels and field gradients, in VASP (174 atoms): 2,947 s on 16 vCPUs (AMD EPYC)."]}